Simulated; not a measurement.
{"guest": "Nb", "face": "IrSi(011)", "about": "Nb in place of Si, from the face inwards. That bears on whether it gathers at the face of a growing film of IrSi, or is buried in it. The face was cut from the crystal with a = 5.56, b = 3.29, c = 6.27 Å, with Si outermost.", "method": "Plane-wave PAW DFT in VASP 6.6.1, with its usual datasets at 450 eV. rev-vdW-DF2 made the structures, from the proposals of the learned potential PET-MAD. RPBE, BEEF-vdW and r²SCAN+rVV10 are single points on those, with all lengths scaled to each one's own lattice. The face is an ideal one, in a small cell with no other defect, and energies are electronic unless they say otherwise. The slab is Ir32Si32, 10.3 Å thick with its lowest 20 atoms held, in a cell of 0.79 nm² by 24.1 Å. Its k-mesh is 3×3 for structures and 4×4 shifted for energies, which are extrapolated from a Gaussian smearing of 0.2 eV, and have a dipole correction. The slab's runs have no spin, and each state was tested for a magnet from one start in rev-vdW-DF2. Against rev-vdW-DF2's, lengths are +0.6% in RPBE, +0.3% in BEEF-vdW, -0.5% in r²SCAN+rVV10. The guest is counted from solid Nb, and the atom that it replaces from solid Si, which needn't be in equilibrium with this compound.", "search": "One Si atom was replaced in each of 4 of its planes. At each site, PET-MAD relaxed 32 starts up to 1.5 Å off the site, and DFT the lowest one or two that stayed within 2.4 Å of it and left the other atoms on theirs. Any structure in which whole planes of the film had slid was set aside, even if lower, since these values are for the unfaulted film. The guest may be lower between the atoms, on top of the face, or where a neighbour has filled the site, none of which is sought here, and nor is any barrier.", "known_errors": ["Our check against measurements, mostly quoted ones, had only lone atoms in pure metals, with no halogen and only two on a lattice site. It added the interstitials' zero-point energies. For the deepest H's energy against the enthalpy of solution in the bulk, in 14 cases (H), rev-vdW-DF2 was off by a mean 0.11 eV (24% of their mean size), and by 21% in the changes between them, which met our mark. The first figure is 42% in RPBE, 52% in BEEF-vdW and 23% in r²SCAN+rVV10. For the face's state against the deepest, beside the enthalpy of segregation, in 15 cases (C, S, Si and H), rev-vdW-DF2 was off by a mean 0.29 eV (23% of their mean size), and by 56% in the changes between them, which missed our mark. The first figure is 25% in RPBE, 25% in BEEF-vdW and 30% in r²SCAN+rVV10. Those on a lattice site were off by 0.70 eV (50%) and 0.75 eV (79%), against measurements that we had marked beforehand as weak.", "In random samples, the differences between a case's states and tops moved by a mean 0.01 eV (1% of their mean size) and at most 0.10 eV, in 174 cases, with two more k-points each way in rev-vdW-DF2. Lone atoms' formation energies then moved by a mean 0.01 eV (1% of their mean size) and at most 0.14 eV, in 171 cases. The Bader charges' grid wasn't tested.", "Our DFT code, a second code with its own datasets, differed on the energies between states and tops by a mean 0.02 eV (1% of their mean size) and at most 0.14 eV, in 122 cases, and in r²SCAN+rVV10 by a mean 0.02 eV (1% of their mean size) and at most 0.15 eV, in 122 cases. It didn't repeat the formation energies.", "On lattice sites, a larger slab moved those differences in rev-vdW-DF2 by a mean 0.11 eV (13% of their mean size) and at most 0.53 eV, in 18 cases, and the formation energies by a mean 0.09 eV (5% of their mean size) and at most 0.59 eV, in 20 cases.", "Between the atoms, a larger slab moved those differences in rev-vdW-DF2 by a mean 0.08 eV (4% of their mean size) and at most 0.37 eV, in 9 cases, and the formation energies by a mean 0.05 eV (4% of their mean size) and at most 0.20 eV, in 9 cases.", "With three times the starts, on the same potential, 1 of 119 states and 1 of 15 tops were new or over 0.05 eV lower."], "sites": [{"site_under_the_outermost_atoms_Å": 0.0, "the_guest_lies": "in the site", "formation_energy_eV": {"rev-vdW-DF2": 1.34, "RPBE": 1.31, "BEEF-vdW": 1.33, "r²SCAN+rVV10": 1.29, "range": "0.05 eV, 4% of their mean size", "signs": "agree"}, "energy_over_that_at_4.5_Å_eV": {"rev-vdW-DF2": 0.25, "RPBE": 0.22, "BEEF-vdW": 0.05, "r²SCAN+rVV10": 0.13, "range": "0.20 eV, 123% of their mean size", "signs": "agree"}, "in_rev-vdW-DF2": {"move_off_the_site_Å": 0.49, "height_over_the_clean_face's_outermost_atoms_Å": 0.47, "nearest_neighbours_Å": {"Ir": [2.52, 2.54, 2.59, 2.63], "Si": [2.83]}, "bader_charge_e": 1.19, "largest_move_of_a_film_atom_Å": 0.19, "it_and_its_neighbours_Å": "Nb 0.00 0.00 0.47; Ir -2.20 0.50 -0.66; Ir 1.04 -1.88 -0.89; Ir -0.06 2.26 -0.80; Ir 2.29 0.59 -0.69; Si -1.25 -1.54 -1.55"}}, {"site_under_the_outermost_atoms_Å": 1.5, "the_guest_lies": "in the site", "formation_energy_eV": {"rev-vdW-DF2": 1.17, "RPBE": 1.17, "BEEF-vdW": 1.3, "r²SCAN+rVV10": 1.26, "range": "0.13 eV, 11% of their mean size", "signs": "agree"}, "energy_over_that_at_4.5_Å_eV": {"rev-vdW-DF2": 0.07, "RPBE": 0.08, "BEEF-vdW": 0.02, "r²SCAN+rVV10": 0.11, "range": "0.09 eV, of values near zero", "signs": "too near zero to tell"}, "in_rev-vdW-DF2": {"move_off_the_site_Å": 0.51, "height_over_the_clean_face's_outermost_atoms_Å": -1.63, "nearest_neighbours_Å": {"Ir": [2.5, 2.55, 2.55, 2.59, 2.63, 2.67], "Si": [2.77, 3.03]}, "bader_charge_e": 1.44, "largest_move_of_a_film_atom_Å": 0.56, "it_and_its_neighbours_Å": "Nb 0.00 0.00 -1.63; Ir 0.84 -2.00 -0.39; Ir -0.73 -0.78 -3.95; Ir -2.24 0.60 -0.58; Ir 2.15 0.58 -0.30; Ir -0.13 2.46 -0.72; Ir 0.61 1.74 -3.57; Si -1.41 -1.50 0.22; Si -2.83 -0.36 -2.65"}}, {"site_under_the_outermost_atoms_Å": 2.7, "the_guest_lies": "in the site", "formation_energy_eV": {"rev-vdW-DF2": 0.76, "RPBE": 0.72, "BEEF-vdW": 0.84, "r²SCAN+rVV10": 0.77, "range": "0.12 eV, 16% of their mean size", "signs": "agree"}, "energy_over_that_at_4.5_Å_eV": {"rev-vdW-DF2": -0.34, "RPBE": -0.36, "BEEF-vdW": -0.44, "r²SCAN+rVV10": -0.39, "range": "0.10 eV, 26% of their mean size", "signs": "agree"}, "in_rev-vdW-DF2": {"move_off_the_site_Å": 0.31, "height_over_the_clean_face's_outermost_atoms_Å": -2.36, "nearest_neighbours_Å": {"Ir": [2.45, 2.54, 2.59, 2.62, 2.65, 2.69], "Si": [2.93]}, "bader_charge_e": 1.51, "largest_move_of_a_film_atom_Å": 0.52, "it_and_its_neighbours_Å": "Nb 0.00 0.00 -2.36; Ir 0.64 0.87 -0.17; Ir -0.91 2.02 -3.59; Ir 2.24 -0.52 -3.55; Ir -0.68 -1.70 -0.49; Ir 0.21 -2.44 -3.38; Ir -2.21 -0.52 -3.82; Si 1.34 1.49 -4.50"}}, {"site_under_the_outermost_atoms_Å": 4.5, "the_guest_lies": "in the site", "formation_energy_eV": {"rev-vdW-DF2": 1.09, "RPBE": 1.09, "BEEF-vdW": 1.27, "r²SCAN+rVV10": 1.16, "range": "0.18 eV, 16% of their mean size", "signs": "agree"}, "in_rev-vdW-DF2": {"move_off_the_site_Å": 0.61, "height_over_the_clean_face's_outermost_atoms_Å": -4.52, "nearest_neighbours_Å": {"Ir": [2.47, 2.51, 2.54, 2.65, 2.67, 2.67], "Si": [2.9, 3.01]}, "bader_charge_e": 1.46, "largest_move_of_a_film_atom_Å": 0.65, "it_and_its_neighbours_Å": "Nb 0.00 0.00 -4.52; Ir -0.69 -0.76 -6.77; Ir 0.95 -2.01 -3.36; Ir -2.21 0.53 -3.38; Ir -0.19 2.45 -3.55; Ir 2.23 0.53 -3.15; Ir 0.64 1.77 -6.42; Si -1.34 -1.52 -2.45; Si -2.82 -0.33 -5.52"}}], "doubts": ["Some of these results are doubtful; see the notes after them."], "notes_on_the_results": {"doubts": ["The state at 1.5 Å has a whole plane of the film shifted sideways by 0.3 Å, so its energy may depend on the slab's size.", "The state at 2.7 Å has a whole plane of the film shifted sideways by 0.3 Å, so its energy may depend on the slab's size.", "The state at 4.5 Å has a whole plane of the film shifted sideways by 0.5 Å, so its energy may depend on the slab's size."]}, "run_times": ["rev-vdW-DF2 single points on a crystal at several volumes in VASP, 3 runs (1 to 8 atoms): 382 to 931 s each on 16 vCPUs (AMD EPYC).", "RPBE single points on a crystal at several volumes in VASP, 3 runs (1 to 8 atoms): 23 to 225 s each on 16 vCPUs (AMD EPYC, Intel Xeon).", "BEEF-vdW single points on a crystal at several volumes in VASP, 3 runs (1 to 8 atoms): 380 to 875 s each on 16 vCPUs (AMD EPYC).", "r²SCAN+rVV10 single points on a crystal at several volumes in VASP, 3 runs (1 to 8 atoms): 96 to 589 s each on 16 vCPUs (AMD EPYC).", "a search with the learned potential PET-MAD, 5 runs (64 atoms): 53 to 97 s each on 16 vCPUs (AMD EPYC).", "rev-vdW-DF2 relaxation of a slab in VASP, with the learned potential PET-MAD choosing the steps, 6 runs (64 atoms): 791 to 2,030 s each on 16 vCPUs (AMD EPYC, Intel Xeon).", "rev-vdW-DF2 single point on a slab in VASP, with Bader's charges by critic2, 5 runs (64 atoms): 436 to 687 s each on 16 vCPUs (AMD EPYC, Intel Xeon).", "RPBE, BEEF-vdW and r²SCAN+rVV10 single points on a slab in VASP, 5 runs (64 atoms): 1,729 to 3,415 s each on 16 vCPUs (AMD EPYC, Intel Xeon).", "rev-vdW-DF2 test for spin in VASP, 5 runs (64 atoms): 951 to 1,537 s each on 16 vCPUs (AMD EPYC, Intel Xeon)."]}